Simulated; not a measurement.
{"formula": "Ca2Ge", "space_group": "Fm-3m", "property": "relaxed structure and formation energy", "method": {"name": "r²SCAN", "program": "dft", "known_error": "On alloys and other crystals with few anions or none in our tests, it missed measured formation enthalpies by 0.05 eV per atom and volumes by 1.5% on average. Its competing phases and elements may have used one too. Put on one zero, their energies agreed within 0.13 meV per atom in nine of ten, but about one magnetic run in fifty ended in another state."}, "notes": ["A learned potential took the relaxation's first steps, and DFT finished it. No distortion of lower symmetry was looked for, except any that an order of spins or orbitals brings, so the crystal may be unstable against one.", "The hull is built from a list of measured and predicted phases of these elements, in the same method. Most of those were relaxed by a learned potential and then loosely by DFT, which in a few left the potential's cell as it was.", "The formation energy is relative to fcc Ca and diamond Ge.", "The relaxed crystal is itself among the listed phases, one from the Materials Project."], "caution": "Some of these results are doubtful; see the notes after them.", "values": {"formation_energy_eV_per_atom": -0.725, "energy_above_hull_meV_per_atom": 0, "cohesive_energy_eV_per_atom": 3.41, "band_gap_eV": 0.82, "gap_is_direct": true, "least_direct_gap_eV": 0.82, "density_g_per_cm3": 2.75, "volume_Å3_per_atom": 30.74, "magnetic_order": "none", "dimensions_of_bonding": 3, "is_polar": false, "nearest_neighbours_Å": {"Ca–Ge": 3.11}, "neighbours": {"Ca": "4 Ge at 3.11 Å and 6 Ca at 3.59 Å", "Ge": "8 Ca at 3.11 Å [cube]"}, "lowest_mixture_of_other_formulas": [{"formula": "Ca5Ge3", "space_group": "I4/mcm", "share_of_atoms": 0.889, "formation_energy_eV_per_atom": -0.731, "structure_is_from": "the Materials Project"}, {"formula": "Ca", "share_of_atoms": 0.111}], "energy_above_that_mixture_meV_per_atom": -75}, "measured": ["Measured on Ca2Ge (P63mc): volume 31.39 Å³/atom (diffraction)."], "structure": {"cell": {"a": 7.172}, "sites": [["Ca", "8c", 0.25, 0.25, 0.25], ["Ge", "4a", 0, 0, 0]], "relaxed_in": "r²SCAN", "before_relaxation": {"source": "a calculated one from the Materials Project", "space_group": "Fm-3m", "cell": {"a": 7.187}, "sites": [["Ca", "8c", 0.25, 0.25, 0.25], ["Ge", "4a", 0, 0, 0]]}}, "notes_on_the_results": {"notes": ["Another structure of this formula, one from the Materials Project in space group Pnma, lies 1 meV per atom above the crystal, which counts as a tie, and its volume is about 10% smaller.", "No moments survive from a start with parallel spins.", "The band gap is direct, at X. The valence bands are as high at a point near k = (0.73, 0.73, 0), to within 0.01 eV. Here k is in the reciprocal axes of the conventional cell.", "At its size, the gap in r²SCAN is typically 20 to 40% too narrow, by our tests, and can be under half the real one."]}, "run_times": {"relaxation_and_ground_state": ["The learned potential PET-MAD, first guess at the structure, which DFT may not use (3 atoms): 11 s on 4 vCPUs (AMD EPYC).", "r²SCAN single point, 2 runs (3 atoms): 5 s (5×5×5 k-mesh, spin-polarised) and 6 s (432 k-points) on 4 vCPUs (AMD EPYC).", "r²SCAN relaxation (3 atoms, 5×5×5 k-mesh, 4 steps): 6 s on 4 vCPUs (AMD EPYC).", "r²SCAN single point with band energies, 3 runs (3 atoms, 6×6×6 k-mesh): from 4 s (bands at 6 k-points) to 7 s (bands at 69 k-points) on 4 vCPUs (AMD EPYC), summing to 17 s.", "Together these used 3.0 vCPU-minutes."]}}